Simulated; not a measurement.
{"formula": "Ta2Cr4C3As3", "space_group": "C2/c", "property": "altermagnetism and spin splitting", "method": {"name": "r²SCAN", "program": "dft", "known_error": "Its classing of a given order agreed with a second analysis for all 137 antiferromagnets in our tests, so it is as sure as the calculated order and structure."}, "notes": ["The values leave out spin–orbit coupling.", "The remaining notes are on the crystal's structure and ground state.", "r²SCAN puts the magnetic metals Cr, Fe and Co too low in energy beside many of their compounds, so one that has been made can seem unstable, most of all where that element is among its competing phases.", "A non-collinear magnetic order, of which none was calculated, may be lower.", "r²SCAN can give a metal moments that are too large, or that the real one lacks, and can choose the wrong order."], "caution": "The crystal's structure or ground state is in some doubt; see the notes after the results.", "structure": {"cell": {"a": 9.727, "b": 5.586, "c": 11.826, "beta": 106.02}, "sites": [["Ta", "8f", 0.0534, 0.0862, 0.902], ["Cr", "8f", 0.1145, 0.4225, 0.0919], ["Cr", "8f", 0.2165, 0.4138, 0.4086], ["C", "4c", 0.25, 0.25, 0], ["C", "8f", 0.0821, 0.247, 0.5], ["As", "4e", 0, 0.5576, 0.25], ["As", "8f", 0.1785, 0.0956, 0.2495]], "relaxed_in": "r²SCAN", "starting_structure": "a calculated one from the Open Quantum Materials Database"}, "values": {"is_altermagnet": false, "largest_spin_moment_within_a_sphere_μB": 2.21, "best_other_order_less_best_altermagnet_meV_per_magnetic_atom": -35}, "ground_state": {"method": "r²SCAN", "program": "dft", "energy_above_hull_meV_per_atom": 156, "magnetic_order": "antiferromagnetic"}, "notes_on_the_results": {"notes": ["In the calculated order, spins are opposed in all of the Cr2–Cr2 pairs at 2.77 Å and in all of the Cr1–Cr2 pairs at 2.78 Å. An element's sites are numbered as they come in the structure. The real crystal's pattern can be another.", "It isn't an altermagnet, since an inversion takes one spin's atoms to the other's, which makes the two spins' bands the same at every k-point. Of the orders that were searched, the best altermagnet lies 35 meV per Cr higher. That compares the best order of each sort on the structure and k-points of the search's rougher runs, and so leaves out what each gains by relaxing.", "The remaining notes are on the crystal's structure and ground state.", "Against the structure on which the magnetic orders were first compared, the lowest one's relaxation strains the crystal by up to 1.6% and shifts atoms by up to 0.06 Å."]}}